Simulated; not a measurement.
{"formula": "BaAg2Al3", "space_group": "C2/m", "property": "relaxed structure and formation energy", "method": {"name": "r²SCAN", "program": "dft", "known_error": "On alloys and other crystals with few anions or none in our tests, it missed measured formation enthalpies by 0.05 eV per atom and volumes by 1.5% on average. Its competing phases and elements may have used any of our builds. Put on one zero, their energies agreed within 0.13 meV per atom in nine of ten, but about one magnetic run in fifty ended in another state."}, "notes": ["A learned potential took the relaxation's first steps, and DFT finished it. No distortion of lower symmetry was looked for, except any that an order of spins or orbitals brings, so the crystal may be unstable against one.", "The hull is built from a list of measured and predicted phases of these elements, in the same method. Most of those were relaxed by a learned potential and then loosely by DFT, which in a few left the potential's cell as it was.", "In our tests the cohesive energies of 22 transition metals missed by 0.4 eV per atom on average, and a compound carries its elements' errors in proportion.", "The states at the Fermi level are averaged over about 0.1 eV.", "A label such as Ag1 counts that element's sites, in the structure's order.", "The formation energy is relative to bcc Ba, fcc Ag and fcc Al."], "structure": {"cell": {"a": 16.687, "b": 4.34, "c": 8.281, "beta": 113.93}, "sites": [["Ba", "4i", 0.1523, 0, 0.0695], ["Ag", "4i", 0.1813, 0, 0.637], ["Ag", "4i", 0.4799, 0, 0.8154], ["Al", "4i", 0.0287, 0, 0.3644], ["Al", "4i", 0.3174, 0, 0.5601], ["Al", "4i", 0.4113, 0, 0.348]], "relaxed_in": "r²SCAN", "before_relaxation": {"source": "a calculated one from the Alexandria database", "space_group": "C2/m", "cell": {"a": 16.628, "b": 4.54, "c": 8.213, "beta": 114.05}, "sites": [["Ba", "4i", 0.1539, 0, 0.0808], ["Ag", "4i", 0.1733, 0, 0.6272], ["Ag", "4i", 0.4783, 0, 0.811], ["Al", "4i", 0.0155, 0, 0.3491], ["Al", "4i", 0.3141, 0, 0.5567], ["Al", "4i", 0.4122, 0, 0.3538]]}}, "values": {"formation_energy_eV_per_atom": -0.19, "energy_above_hull_meV_per_atom": 102, "cohesive_energy_eV_per_atom": 3.28, "band_gap_eV": 0.0, "states_at_fermi_level_per_eV_per_atom": 0.34, "unenhanced_sommerfeld_coefficient_mJ_per_K2_per_mol_of_atoms": 0.81, "density_g_per_cm3": 5.26, "volume_Å3_per_atom": 22.84, "magnetic_order": "none", "dimensions_of_bonding": 3, "is_polar": false, "nearest_neighbours_Å": {"Ag–Al": 2.6, "Ba–Ag": 3.49}, "neighbours": {"Ba": "7 Ag at 3.49 to 3.80 Å, 8 Al at 3.62 to 3.99 Å and 4 Ba (2 at 4.34 and 2 at 4.44 Å)", "Ag1": "6 Al at 2.60 to 2.72 Å and 3 Ba (2 at 3.58 and 1 at 3.80 Å) [1 more Al at 3.50 Å]", "Ag2": "4 Al (2 at 2.60, 1 at 2.67 and 1 at 2.68 Å), 1 Ag at 2.85 Å and 4 Ba (2 at 3.49 and 2 at 3.54 Å)", "Al1": "3 Ag (2 at 2.60 and 1 at 2.63 Å), 7 Al at 2.77 to 3.22 Å and 2 Ba at 3.64 and 3.78 Å [1 more Ag at 3.50 Å]", "Al2": "4 Ag (1 at 2.60, 1 at 2.68 and 2 at 2.72 Å), 5 Al (1 at 2.79, 2 at 2.99 and 2 at 3.22 Å) and 3 Ba (2 at 3.62 and 1 at 3.88 Å)", "Al3": "3 Ag (1 at 2.67 and 2 at 2.69 Å), 6 Al at 2.79 to 3.07 Å and 3 Ba (2 at 3.85 and 1 at 3.99 Å) [1 more Ag at 3.56 Å]"}, "lowest_mixture_of_other_formulas": [{"formula": "Ba2Ag5Al5", "space_group": "Amm2", "share_of_atoms": 0.8, "formation_energy_eV_per_atom": -0.306, "structure_is_from": "the Materials Project"}, {"formula": "BaAl4", "space_group": "I4/mmm", "share_of_atoms": 0.167, "formation_energy_eV_per_atom": -0.28, "structure_is_from": "the Materials Project"}, {"formula": "Al", "share_of_atoms": 0.033}], "energy_above_that_mixture_meV_per_atom": 102}, "notes_on_the_results": {"notes": ["Another structure of this formula, one from Alexandria in space group P6/mmm, lies 71 meV per atom below the crystal. That structure has a formation energy of −0.260 eV per atom and 21.5 Å³ per atom, and is listed with 6 atoms in its primitive cell. On its own mesh of k-points, that structure's gap is zero in r²SCAN.", "No lower state came from starting with parallel spins."]}, "run_times": {"relaxation_and_ground_state": ["The learned potential PET-MAD, first guess at the structure, which DFT may not use (12 atoms): 11 s on 4 vCPUs (AMD EPYC).", "r²SCAN single point, 2 runs (12 atoms): 6 s (135 k-points, light settings) and 24 s (36 k-points, spin-polarised) on 4 vCPUs.", "r²SCAN single point, 3 runs (12 atoms): from 8 s (135 k-points, spin-polarised, light settings) to 17 s (384 k-points) on 16 vCPUs (Intel Xeon), summing to 37 s.", "r²SCAN relaxation (12 atoms, 144 k-points, 8 steps): 22 s on 16 vCPUs (Intel Xeon).", "r²SCAN single point with band energies (12 atoms, 200 k-points, bands at 239 k-points): 9 s on 16 vCPUs (AMD EPYC).", "Together these used 21 vCPU-minutes."]}}